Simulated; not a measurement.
{"series": "Competing phases: rutile TiO₂ with n times 2 Al for Ti and 1 O vacancy, with its cations in a quasi-random order, stress-free", "what_changes": "the share", "about": "These values are gathered from the members' own records, and the series may have further members that aren't given here. A pair of members is compared in the methods that have both. The methods disagree on it if two put it in opposite orders, each by more than any stated margin, and it's otherwise too close to tell if one is within that margin. Signs are counted likewise. A percentage is null where the mean size is within the margin. Agreement between methods doesn't show that they're right.", "quantities": [{"quantity": "the anatase phase's energy over the rutile one's, in meV per formula unit"}, {"quantity": "the brookite phase's energy over the rutile one's, in meV per formula unit", "methods_and_checks": [{"for": ["n = 0"], "about": "DFT in VASP at 0 K, in small ordered cells, from structures that the learned potential PET-MAD proposed. Each functional has its own relaxations, but for HSE06, which is on the r²SCAN+rVV10 structures. Of the checks against measurements that bear on such cells, r²SCAN+rVV10 passed none and missed 1, as the members' records say. Every method here puts undoped anatase, brookite and α-PbO₂-type TiO₂ below rutile, though all three are measured to lie above it."}, {"for": ["n = 1 in 16 formula units, Ti₁₄Al₂O₃₁", "n = 1 in 8 formula units, Ti₆Al₂O₁₅"], "about": "DFT in VASP at 0 K, in small ordered cells, from structures that the learned potential PET-MAD proposed. Each functional has its own relaxations, but for HSE06, which is on the r²SCAN+rVV10 structures. Of the checks against measurements that bear on such cells, r²SCAN+rVV10 passed none and missed 1, as the members' records say. A doped cell is one arrangement in one shape of cell, either of which can decide the sign of a change. Every method here puts undoped anatase, brookite and α-PbO₂-type TiO₂ below rutile, though all three are measured to lie above it."}], "members": [{"member": "n = 0", "PBEsol": -41.3, "HSE06": -40.8}, {"member": "n = 1 in 16 formula units, Ti₁₄Al₂O₃₁", "PBEsol": -25.8, "HSE06": -35.9}, {"member": "n = 1 in 8 formula units, Ti₆Al₂O₁₅", "note": "As the cell repeats, its added Al atoms form endless rows of sites under 4.7 Å apart. The brookite cell ends in another form in PBEsol than in r²SCAN+rVV10 and the LDA, so their values are for different structures, in which some distances differ by about 0.9 Å or more, even at one volume.", "PBEsol": -42.2, "HSE06": -41.7}], "agreement": {"margin": 1.5, "all methods": {"on_each_member's_sign": {"agree": 3, "disagree": 0}, "on_each_pair's_order": {"agree": 2, "disagree": 0, "too_close_to_tell": 1}}}}, {"quantity": "the α-PbO₂-type phase's energy over the rutile one's, in meV per formula unit", "methods_and_checks": [{"for": ["n = 0"], "about": "DFT in VASP at 0 K, in small ordered cells, from structures that the learned potential PET-MAD proposed. Each functional has its own relaxations, but for HSE06, which is on the r²SCAN+rVV10 structures. Of the checks against measurements that bear on such cells, r²SCAN+rVV10 passed none and missed 1, as the members' records say. Every method here puts undoped anatase, brookite and α-PbO₂-type TiO₂ below rutile, though all three are measured to lie above it."}, {"for": ["n = 1 in 16 formula units, Ti₁₄Al₂O₃₁", "n = 1 in 12 formula units, Ti₁₀Al₂O₂₃", "n = 1 in 8 formula units, Ti₆Al₂O₁₅", "n = 2 in 12 formula units, Ti₈Al₄O₂₂"], "about": "DFT in VASP at 0 K, in small ordered cells, from structures that the learned potential PET-MAD proposed. Each functional has its own relaxations, but for HSE06, which is on the r²SCAN+rVV10 structures. Of the checks against measurements that bear on such cells, r²SCAN+rVV10 passed none and missed 1, as the members' records say. A doped cell is one arrangement in one shape of cell, either of which can decide the sign of a change. Every method here puts undoped anatase, brookite and α-PbO₂-type TiO₂ below rutile, though all three are measured to lie above it."}], "members": [{"member": "n = 0", "PBEsol": -22.4, "HSE06": -6.2}, {"member": "n = 1 in 16 formula units, Ti₁₄Al₂O₃₁", "PBEsol": 25.6, "HSE06": 36.1}, {"member": "n = 1 in 12 formula units, Ti₁₀Al₂O₂₃", "note": "As the cell repeats, its added Al atoms form endless rows of sites under 4.7 Å apart.", "PBEsol": 6.7, "HSE06": 24.0}, {"member": "n = 1 in 8 formula units, Ti₆Al₂O₁₅", "note": "As the cell repeats, its added Al atoms form endless rows of sites under 4.7 Å apart.", "PBEsol": 14.8, "HSE06": 25.7}, {"member": "n = 2 in 12 formula units, Ti₈Al₄O₂₂", "note": "As the cell repeats, its added Al atoms form endless sheets of sites under 4.7 Å apart. The α-PbO₂-type cell may be better seen as another phase, since in r²SCAN+rVV10 2 of its Ti's octahedra have twisted into trigonal prisms. The α-PbO₂-type cell is partly rebuilt, since its framework has 4 bonds that the ideal phase lacks.", "PBEsol": -39.8, "HSE06": -54.2}], "agreement": {"margin": 1.5, "all methods": {"on_each_member's_sign": {"agree": 4, "disagree": 0, "too_close_to_tell": 1}, "on_each_pair's_order": {"agree": 8, "disagree": 1, "too_close_to_tell": 1}}}}, {"quantity": "its energy over the compounds into which it could split, in meV per formula unit", "methods_and_checks": ["DFT in VASP at 0 K, in small ordered cells, from structures that the learned potential PET-MAD proposed. Each functional has its own relaxations, but for HSE06, which is on the r²SCAN+rVV10 structures. For such cells it has no check against measurements. A doped cell is one arrangement in one shape of cell, either of which can decide the sign of a change."], "members": [{"member": "n = 1 in 16 formula units, Ti₁₄Al₂O₃₁", "PBEsol": 93.0, "HSE06": 95.1}, {"member": "n = 1 in 12 formula units, Ti₁₀Al₂O₂₃", "note": "As the cell repeats, its added Al atoms form endless rows of sites under 4.7 Å apart.", "PBEsol": 147.2, "HSE06": 141.1}, {"member": "n = 1 in 8 formula units, Ti₆Al₂O₁₅", "note": "As the cell repeats, its added Al atoms form endless rows of sites under 4.7 Å apart.", "PBEsol": 212.0, "HSE06": 207.7}, {"member": "n = 2 in 12 formula units, Ti₈Al₄O₂₂", "note": "As the cell repeats, its added Al atoms form endless sheets of sites under 4.7 Å apart.", "PBEsol": 278.4, "HSE06": 266.7}], "agreement": {"margin": 1.5, "all methods": {"on_each_member's_sign": {"agree": 4, "disagree": 0}, "on_each_pair's_order": {"agree": 6, "disagree": 0}}}}]}